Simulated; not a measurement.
{"formula": "KCuPdF6", "space_group": "P2", "property": "effective masses", "method": {"name": "r²SCAN without spin–orbit coupling or phonons, as the bare bands' conductivity masses, averaged over each edge's carriers at 300 K", "program": "The DFT code and BoltzTraP2 26.3.1"}, "notes": ["A carrier's mass is the harmonic mean over directions.", "The distance to the next band is the least at one k-point, among the states within 0.1 eV of the edge.", "The moments are held in their order, which a real crystal may have lost at 300 K. Another order, even of nearly the same energy, can halve or double a heavy mass.", "Values are capped at 50 mₑ. A heavier mass is only rough, and the interpolation's noise can make it far too light.", "The remaining notes are on the crystal's structure and ground state.", "r²SCAN can choose the wrong magnetic order, or give one to a crystal that really has none."], "caution": "Some of these results are doubtful; see the notes after them.", "values": {"electron_mass_mₑ": 34, "electron_masses_by_direction_mₑ": {"along a": 11, "along b": "over 50", "along c": "over 50"}, "electron_density_of_states_mass_mₑ": 14, "effective_density_of_conduction_states_at_300_K_per_cm3": 1.3e+21, "distance_to_the_next_conduction_band_of_its_spin_eV": 0.43, "hole_mass_mₑ": 20, "hole_masses_by_direction_mₑ": {"along a": 6.7, "along b": "over 50", "along c": "over 50"}, "hole_density_of_states_mass_mₑ": 12, "effective_density_of_valence_states_at_300_K_per_cm3": 1e+21, "distance_to_the_next_valence_band_of_its_spin_eV": 0.27}, "structure": {"cell": {"a": 5.445, "b": 9.349, "c": 5.681, "beta": 90.56}, "sites": [["K", "1a", 0, 0, 0], ["K", "1c", 0.5, 0.4782, 0], ["Cu", "1b", 0, 0.6594, 0.5], ["Cu", "1d", 0.5, 0.1564, 0.5], ["Pd", "1b", 0, 0.3289, 0.5], ["Pd", "1d", 0.5, 0.8236, 0.5], ["F", "2e", 0.1283, 0.487, 0.6973], ["F", "2e", 0.1474, 0.1832, 0.7006], ["F", "2e", 0.2094, 0.8153, 0.6938], ["F", "2e", 0.288, 0.6693, 0.3168], ["F", "2e", 0.3445, 0.2981, 0.3107], ["F", "2e", 0.3627, 0.9992, 0.3169]], "relaxed_in": "r²SCAN", "starting_structure": "a calculated one from the Alexandria database"}, "ground_state": {"method": "r²SCAN", "program": "dft", "energy_above_hull_meV_per_atom": 64, "magnetic_order": "antiferromagnetic"}, "notes_on_the_results": {"notes": ["Electrons: 11.4 mₑ along a, 77000 along b and 96000 along c, with a harmonic mean of 34.2. Their density-of-states mass, with all bands and valleys, is 14.0 mₑ. At the edge's own wavevector, the next band of its spin lies 0.66 eV higher. Among the states within 0.1 eV of the edge, that vertical distance falls to about 0.43 eV.", "Holes: 6.70 mₑ along a, 78000 along b and over 100000 along c, with a harmonic mean of 20.1. Their density-of-states mass, with all bands and valleys, is 12.0 mₑ. At the edge's own wavevector, the next band of its spin lies 0.36 eV lower. Among the states within 0.1 eV of the edge, that vertical distance falls to about 0.27 eV.", "HSE06 puts a band edge in another valley, so the masses may differ from these.", "The gap of these bands, 0.16 eV, is well under HSE06's, 2.07, but HSE06 can overstate the gaps of such compounds, so either may be the nearer.", "The magnetic cell is twice as large as the crystal's primitive cell. That folds the bands, so the next band can be the same one, brought from another wavevector.", "The remaining notes are on the crystal's structure and ground state.", "The crystal's relaxation began in space group P312 with 9 atoms in the primitive cell, and didn't keep that symmetry.", "Without a U, the gap in r²SCAN of a compound with moments on an open d shell can be several times too narrow."], "on_the_method": {"known_error": "We have no test on magnets or on bands as narrow as its electrons' and holes', whose masses depend strongly on the functional, and whose real carriers often hop as small polarons."}}, "run_times": {"this_property": ["r²SCAN single point with band energies, 5 runs (36 atoms, 96 k-points, spin-polarised): from 2.6 min (bands at 1 k-point) to 12 min (bands at 320 k-points) on 16 vCPUs (Intel Xeon), summing to 34 min.", "BoltzTraP2, band interpolation and Boltzmann transport (36 atoms, 6 bands, 33 irreducible k-points): 2 s on 4 vCPUs (AMD EPYC).", "Together these used 8.9 vCPU-hours."]}}